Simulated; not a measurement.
{"formula": "Hf5In3P", "space_group": "P6_3/mcm", "property": "optical response and colour of a metal", "method": {"name": "r²SCAN", "program": "dft", "known_error": "In our tests on 21 metals, its reflectance near 633 nm missed the measured one by 4 percentage points in the median, but by 19 to 28 in copper, TiN and AuAl₂, and in an earlier test by 38 in VN."}, "notes": ["The spectrum is that of independent particles, without local fields or spin–orbit coupling. The free electrons' damping isn't calculated, but taken as 0.1 eV. The transitions between bands are smeared by 0.1 eV, and their lifetimes, which would smooth peaks and dips, are left out.", "A reflectance is a flat surface's at normal incidence, and the colour is that of its mirror reflection in daylight. They and ε are means over polarisations. The film is free-standing and has that mean ε, and the sunlight is AM1.5G. The sphere is far smaller than the wavelength, and a value for a range is a mean over photon energy.", "The lowest plasmon is taken as the first energy at which ε₁ rises through zero with an ε₂ under 2, or under 5 if that zero is sharp. The strongest peak of energy loss can lie far higher. Over 8 eV ε₁ often grazes zero, so the plasmon can be many eV wide, and another zero could have counted. Its energy hasn't been tested against measurement."], "values": {"unscreened_plasma_energy_of_free_electrons_eV": 2.92, "least_unscreened_plasma_energy_over_polarisations_eV": 2.14, "polarisation_of_plasmon_and_onset": "along c", "lowest_plasmon_eV": 14.52, "interband_onset_eV": null, "reflectance_percent": {"450 nm": 46, "550 nm": 49, "633 nm": 52, "650 nm": 52}, "permittivity_at_633_nm": {"ε1": 3.0, "ε2": 21}, "interband_ε2": {"0.5 eV": 46, "0.75 eV": 29, "1 eV": 30, "1.25 eV": 24, "1.5 eV": 25, "2 eV": 20, "3 eV": 12, "5 eV": 10}, "colour_CIELAB": {"L*": 76, "a*": 0, "b*": 4, "C*": 4}, "sunlight_absorbed_by_an_opaque_piece_percent": 47, "daylight_through_a_10_nm_film_percent": 25, "width_of_hyperbolic_range_eV": 0.0, "absorption_of_a_small_sphere_in_water_um2_per_um3": {"400 to 700 nm": 16, "700 to 1350 nm": 5.0}, "mean_interband_ε2_from_800_to_2500_nm": 29}, "structure": {"cell": {"a": 8.501, "c": 5.953}, "sites": [["Hf", "4d", "1/3", "2/3", 0], ["Hf", "6g", 0.2463, 0, 0.25], ["In", "6g", 0.6027, 0, 0.25], ["P", "2b", 0, 0, 0]], "relaxed_in": "r²SCAN", "starting_structure": "a guess, made by putting other elements into another crystal's structure, and relaxing or resizing it with learned potentials"}, "ground_state": {"method": "r²SCAN", "program": "dft", "energy_above_hull_meV_per_atom": 0, "magnetic_order": "none"}, "notes_on_the_results": {"notes": ["The free electrons' plasma energy is 2.92 eV (2.1 across c and 4.0 along c). The plasmon is given for light polarised along c, where the crystal conducts best. That polarisation's ε₁ first rises through zero at 1.11 eV, but with an ε₂ of 21 that is too damped to count as a plasmon. The lowest zero that is sharp, or has little loss, is the plasmon at 14.52 eV.", "For light polarised along c, the ε₂ of the transitions between bands is already over 1 at 0.3 eV, the lowest energy that is looked at, so no onset is given. A clear window, in which it stays under 1 just above the plasmon, is looked for only where the plasmon lies under 5 eV.", "The absorption of a small sphere of it in water has no strong, clear peak between 0.5 and 5 eV, but rises to 46 μm² per μm³ by 5 eV. The sphere's plasmon needs ε₁ near −3.5 and a small ε₂.", "From 0.32 eV to 1.11 eV, ε₁ is negative for one polarisation and positive for another, and that is the widest of several such stretches. But to count as hyperbolic it has to be larger in size than ε₂ in both, and no such range is 0.05 eV wide. Within that stretch it comes nearest at 0.80 eV, where ε is 18 + 33i across c and −18 + 26i along c."]}, "run_times": {"this_property": ["r²SCAN single point with independent-particle optics (18 atoms, 200 k-points, 332 bands, k·p interpolation between the k-points): 2.5 min on 4 vCPUs (AMD EPYC)."]}}